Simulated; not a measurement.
{"formula": "Rb2KInF6", "space_group": "P2_1/c", "property": "large polarons", "method": {"name": "r²SCAN, by Fröhlich's model and Feynman's solution of it, from the band masses, the Born charges and the vibrations at Γ", "program": "dft", "known_error": "In our tests on six simple semiconductors and halides, the electrons' coupling lay within 20% of the value that follows from measurements in five (listed by Devreese, arXiv:cond-mat/0004497) and was half of it in CuCl (whose measured phonon we took from memory), and holes, edges of d or f bands and compounds of Pb, Bi or Po weren't tested."}, "notes": ["Spin–orbit coupling is left out. Where an edge is made of the levels of In, other than s levels, it can change that carrier's mass severalfold, and the other values change with the mass.", "Masses are in electron masses, at the polar phonons' energy from each band edge, and α is the Fröhlich coupling. The model leaves out short-range forces, which can trap a carrier whatever its α.", "Here k is in the reciprocal vectors of the cell that is given.", "The remaining notes are on the crystal's structure and ground state.", "The gap of a halide in r²SCAN is typically 25 to 35% too narrow, by our tests."], "values": {"electron_frohlich_coupling": 5.74, "electron_polaron_binding_meV": null, "electron_polaron_mass_m_e": null, "hole_frohlich_coupling": null, "hole_polaron_binding_meV": null, "hole_polaron_mass_m_e": null, "mean_longitudinal_polar_phonon_meV": 30}, "structure": {"cell": {"a": 6.389, "b": 6.48, "c": 11.075, "beta": 125.08}, "sites": [["Rb", "4e", 0.259, 0.0378, 0.75], ["K", "2a", 0, 0, 0], ["In", "2d", 0.5, 0, 0.5], ["F", "4e", 0.2035, 0.0247, 0.2772], ["F", "4e", 0.2754, 0.6875, 0.0354], ["F", "4e", 0.3599, 0.2404, 0.0432]], "relaxed_in": "r²SCAN", "starting_structure": "a measured one from the Crystallography Open Database"}, "ground_state": {"method": "r²SCAN", "program": "dft", "energy_above_hull_meV_per_atom": 0, "magnetic_order": "none"}, "notes_on_the_results": {"notes": ["ε∞ is 2.03 and ε₀ is 6.70, and 1/ε∞ − 1/ε₀, as a mean over directions, is 0.344. The longitudinal polar modes that screen most lie between 13 and 60 meV. One mean stands for them only roughly.", "Electrons, at Γ: the conductivity mass is 0.58, and α uses ⟨√m⟩² = 0.58. Summed over the polar modes, α is 5.74, and with a mean phonon of 30 meV the length √(ħ/2mω) is 14.8 Å. The polaron is bound by 193 meV, and its mass is 3.3. The polaron's binding and mass count as no value, since so strongly coupled a carrier may well trap itself and hop, which a large polaron's model doesn't describe.", "Holes, at the zone-boundary point k = (0.5, 0, 0): the conductivity mass is 3.8, and α uses ⟨√m⟩² = 5.5, over 4 bands. Summed over the polar modes, α is 17.82, and with a mean phonon of 30 meV the length √(ħ/2mω) is 4.8 Å. The polaron is bound by 1110 meV, and its mass is 8300. The bands' mixing, which is left out, would make the polaron heavier. By direction and band, the masses run from about 2.1 to 32 or more, so one mass stands for them only roughly. The polaron's binding and mass are unsure, since so strongly coupled a carrier may well trap itself and hop, which a large polaron's model doesn't describe. None of these numbers for the holes counts as a value, since in r²SCAN another valley at the zone-boundary point k = (0, 0.5, 0.5), or a flat stretch of the band, lies within 0.05 eV of their edge, and the model leaves that out."]}, "run_times": {"this_property": ["r²SCAN DFPT Γ-point phonons, permittivity and Born charges with their ground state (20 atoms, 24 k-points, further k-points of its own for the field's response): 58 s on 16 vCPUs (Intel Xeon).", "r²SCAN single point with band energies, 2 runs (20 atoms, 24 k-points, bands at 105 k-points): 15 to 24 s each on 16 vCPUs (Intel Xeon).", "r²SCAN single point with band energies, 3 runs (20 atoms, 24 k-points): from 8 s (bands at 5 k-points) to 11 s (bands at 20 k-points) on 4 vCPUs (AMD EPYC), summing to 30 s.", "Together these used 28 vCPU-minutes."]}}